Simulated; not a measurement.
{"step": "CHNH* → HCN* + H*", "face": "tetragonal MoSi₂(112)", "about": "Part of a network of reactions for the thermal atomic layer deposition of MoSi2 on itself. The slab was cut from the crystal at rev-vdW-DF2's lattice (a = 3.215, c = 7.867 Å), and is 8.3 Å thick, with its lowest 57% of atoms held and Si outermost. In rev-vdW-DF2 it had the lowest surface energy of 19 endings of 9 low-index faces that aren't polar, each in its smallest cell, at chemical potentials midway between those of the film's equilibria with its two neighbouring solids. In rev-vdW-DF2's tests of this slab with Cl, CO and an adatom, a finer k-mesh than the energies' moved an energy of adsorption by up to 0.02 eV (1.8%), a wider cell (where the site was the same) by 0.03 eV (2.3%), and more held layers by 0.09 eV (7.4%), where the percentages are of those energies' mean size. Its outer atoms shift off their symmetric places, in patterns that lie within 0.02 eV a cell of one another. The film is taken to be this form of the crystal, though it may grow in another, or be amorphous.", "method": "Plane-wave PAW DFT in our DFT code. rev-vdW-DF2 made the structures and vibrations, from starts that learned potentials proposed, and r²SCAN+rVV10, optB88-vdW and RPBE are single points on those structures. optB88-vdW is close kin to rev-vdW-DF2, so their agreement shows little, and RPBE has no dispersion, so it binds large fragments too weakly. A star marks what is adsorbed. Each fragment is alone in its cell on a clean face, where a film that grows is crowded and rough. Energies are electronic, with no zero-point energy unless they say so. The slab is Mo24Si60, with its lowest 48 atoms held, in a cell of 1.24 nm² by 25 Å, with a dipole correction. Its k-mesh is 2×2 shifted for structures and 3×3 for energies, which are extrapolated from a Gaussian smearing of 0.2 eV. Each energy had a search for lower electronic states. rev-vdW-DF2's also tested for a magnet, and the other methods have spin only where it found one. Wavenumbers are with the slab held still, so by the reduced mass the stretch of a bond to one of its atoms is too low, by up to about half where that atom is much the lighter. Reactants and products are each at their lowest found, and apart, from runs that aren't among those timed here. Atoms count as bonded within 1.22 times the sum of their covalent radii plus 0.1 Å, and hollows of different stacking aren't told apart.", "search": "The learned potential PET-MAD began 18 scans and 40 guesses with the bonds half made, and refined the lowest, which it also tried at 24 other places. Another learned potential climbed from 32 copies of the lowest tops. DFT tried 3 of the lowest paths, and a lower one may exist. Moves between sites and conformers are taken to be faster than the step. One calculator jumped between all these structures, which is the likely cause of any warning on its trajectory's energy.", "known_errors": ["Against 15 barriers of small molecules on Ru, Rh, Ir and NiAl, derived from measurements (three are those of functionals that match molecular beams, one of them RPBE), the mean absolute error was 0.41 eV (46% of the mean size) in rev-vdW-DF2, 0.50 (55%) in r²SCAN+rVV10, 0.35 (39%) in optB88-vdW and 0.16 (18%) in RPBE. On average rev-vdW-DF2 put the 7 from the gas 0.56 eV (77%) too low, the 5 splittings on the surface 0.29 eV (31%) too low and the 3 recombinations 0.28 eV (22%) too high. In rev-vdW-DF2, 29 differences between them of over 0.2 eV (0.87 on average) were 58% off, and 86% had the right sign. So rev-vdW-DF2 missed our pass mark (0.2 eV and 25%, with differences under 50% off and 85% right in sign). RPBE met it. Trends between faces are barely tested. No measured case had a halogen, a precursor or a large ligand, or was on Mo or a silicide.", "A random 162 steps were searched again on PET-MAD alone, about three times as hard and from another seed. In rev-vdW-DF2 its top was over 0.1 eV lower (about 14% of a typical barrier) in 24, and that much higher in 11. Only 10 of the lower ones were converged saddles that lead to the products, and those were at most 0.5 eV lower.", "As a test of the program alone, VASP made r²SCAN+rVV10 single points on the same structures for 1099 steps of smaller fragments without spin. Its barriers differed from our DFT code's by a mean 0.004 eV (0.6% of their mean size), and by at most 0.03."], "outcome": "The top is a saddle that was converged on DFT's forces, with a negative curvature along its mode. DFT relaxations from its two sides gave the structures before and after it. Those could stop at 0.05 eV/Å, so either may be a shelf and no true minimum.", "top_above_the_reactants_eV": {"rev-vdW-DF2": 1.03, "r²SCAN+rVV10": 1.09, "optB88-vdW": 1.0, "RPBE": 0.95, "range": "0.14 eV, 14% of their mean size (0.09 eV without RPBE)"}, "reaction_energy_eV": {"rev-vdW-DF2": -0.45, "r²SCAN+rVV10": -0.51, "optB88-vdW": -0.49, "RPBE": -0.37, "range": "0.14 eV, 31% of their mean size (0.06 eV without RPBE)", "signs": "agree"}, "rates": {"about": "By transition-state theory, at kT/h over the highest in free energy of the top and the two sides, with no tunnelling, diffusion or count of equivalent paths. Where two fragments meet, a constant is per site, and is to be multiplied by both coverages. The adsorbate's atoms vibrate harmonically on a rigid slab, with imaginary modes and those under 50 cm⁻¹ raised to that, which understates the entropy of what is loosely bound.", "°C": [200, 300, 400], "forward": {"rev-vdW-DF2_zero_point_change_to_the_top_eV": -0.17, "rev-vdW-DF2_prefactor_over_the_top_at_300_°C_per_s": "1.1e+13", "log10_rate_constant_per_s": {"rev-vdW-DF2": [3.9, 5.5, 6.7], "r²SCAN+rVV10": [3.2, 5.0, 6.2], "optB88-vdW": [4.2, 5.8, 6.9], "RPBE": [4.7, 6.2, 7.3], "range": [1.5, 1.2, 1.1], "range_without_RPBE": [1.0, 0.8, 0.7]}}, "backward": {"rev-vdW-DF2_zero_point_change_to_the_top_eV": -0.08, "rev-vdW-DF2_prefactor_over_the_top_at_300_°C_per_s": "2.1e+13", "log10_rate_constant_per_s": {"rev-vdW-DF2": [-1.7, 1.0, 2.9], "r²SCAN+rVV10": [-3.0, -0.1, 1.9], "optB88-vdW": [-1.9, 0.8, 2.8], "RPBE": [0.0, 2.4, 4.1], "range": [3.0, 2.5, 2.2], "range_without_RPBE": [1.3, 1.1, 1.0]}}}, "in_rev-vdW-DF2": {"apart": {"CHNH*": "C to 1 Mo and 1 Si; N to 1 Si", "HCN*": "C to 1 Mo and 1 Si; N to 1 Mo and 2 Si", "H*": "H to 1 Si"}, "along_the_path": {"before": {"eV_against_the_top_on_the_structures_mesh": -0.94, "parting_N3–H4_Å": 1.03, "bonded": "C to 1 Si; N to 1 Si"}, "top": {"eV_against_the_top_on_the_structures_mesh": 0.0, "parting_N3–H4_Å": 1.5, "bonded": "C to 1 Si; N to 1 Si; H to 1 Si"}, "after": {"eV_against_the_top_on_the_structures_mesh": -1.09, "parting_N3–H4_Å": 2.64, "bonded": "C to 1 Si; N to 2 Si; H to 1 Si"}}, "at_the_top": {"bonds_to_the_slab_Å": {"C1–Si(s)": [1.93], "N3–Si(s)": [1.83], "H4–Si(s)": [1.7]}, "own_bonds_Å": {"C1–H2": 1.1, "C1–N3": 1.29}, "bader_charge_e": -1.42, "bader_charges_e": {"C1": 0.03, "H2": 0.07, "N3": -1.41, "H4": -0.1}, "work_function_eV": {"clean": 4.58, "with_it": 4.42}, "largest_move_of_a_slab_atom_Å": 0.47, "wavenumbers_cm-1": "1249i 152 296 354 434 581 726 810 1168 1206 1408 2975", "structure_Å": "C1 0.00 0.00 1.51; H2 0.35 0.48 2.44; N3 0.41 -1.18 1.19; H4 1.72 -1.90 1.30; Si(s) -0.96 0.85 0.07; Si(s) -0.22 -1.96 -0.35; Si(s) 2.62 -2.69 0.10"}}, "doubts": ["Some of these results are doubtful; see the notes after them."], "notes_on_the_results": {"doubts": ["HCN* moves distant atoms of the slab by up to 0.58 Å, so its energy may include a change of the face itself."]}, "run_times": ["a search for a fragment's poses with the learned potential PET-MAD (88 atoms): 226 s on 16 vCPUs (AMD EPYC).", "a search for a step's saddles with the learned potential PET-MAD (88 atoms): 926 s on 16 vCPUs (AMD EPYC).", "rev-vdW-DF2 search for a saddle and its ends in our DFT code, with the learned potential PET-MAD choosing the steps, 2 runs (88 atoms): 570 to 747 s each on 16 vCPUs (AMD EPYC).", "rev-vdW-DF2 relaxation of a slab in our DFT code (84 atoms): 23 s on 16 vCPUs (AMD EPYC).", "rev-vdW-DF2 single point on a slab in our DFT code, with a search for lower electronic states, 3 runs (84 to 88 atoms): 16 to 280 s each on 16 vCPUs (AMD EPYC).", "r²SCAN+rVV10 single point on a slab in our DFT code, with a search for lower electronic states, 2 runs (84 to 88 atoms): 92 to 130 s each on 16 vCPUs (AMD EPYC).", "optB88-vdW single point on a slab in our DFT code, with a search for lower electronic states, 2 runs (84 to 88 atoms): 29 to 53 s each on 16 vCPUs (AMD EPYC).", "RPBE single point on a slab in our DFT code, with a search for lower electronic states, 2 runs (84 to 88 atoms): 41 to 42 s each on 16 vCPUs (AMD EPYC).", "searches for saddles and their ends with a learned potential, and not DFT (88 atoms): 17 s on one shared H100.", "rev-vdW-DF2 force constants of an adsorbate by finite differences in our DFT code (88 atoms): 345 s on 16 vCPUs (AMD EPYC)."]}